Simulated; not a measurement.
{"material": "ScIr on α-Ga₂O₃(0001)", "family": "contacts to zinc oxide and gallium oxide", "design": {"semiconductor": "alpha-Ga2O3", "face": "(0001)", "contact": "ScIr"}, "name": "ScIr on α-Ga₂O₃(0001)", "semiconductor": "alpha-Ga2O3", "semiconductor_face": "(0001)", "contact": "ScIr", "contact_structure": "relaxed from COD 1537629", "contact_space_group": "Pm-3m", "spin": "none, so any magnetic order is left out", "terminating_element": null, "segregated_element": null, "method": "Periodic cells of alternating semiconductor and contact, each with two interfaces and its own orientation of the contact, which takes the strain. The learned potential PET-MAD chose each cell's endings and arrangement. Our DFT code then relaxed all but the semiconductor's middle in r²SCAN (PAW, 480 eV). A barrier joins r²SCAN's Fermi level to the bulk's HSE06 band edges through the electrostatic potential in that middle, with spin–orbit coupling in the valence edge. It and the interface energy are means of the cell's two interfaces. The interface energy is against the bulk semiconductor and the strained contact, whose strain energy is the learned potential's, at the chemical potentials given, which are in the middle of any range that is left free, and against the pure element for any added atoms. That with no reservoir has each cell at the potentials that favour it least, of those that the two crystals allow. A relaxation has settled once its forces are under 0.12 eV/Å and the next step promises under 0.03 eV, or once they are under 0.35 eV/Å and two steps have gained under 0.03 eV.", "check_against_measurements": {"summary": "This method failed its comparison with measurements on such contacts. Against published electron barriers of 28 contacts on ZnO and β-Ga₂O₃, it was 0.57 eV off (root mean square), and 0.28 eV too low on average. The difference between two contacts was 0.75 eV off, which is worse than the 0.25 eV of predicting none, as it makes barriers vary with the metal far more than measured ones do. Compounds and interface energies are unchecked. That comparison came before the search was made to favour stoichiometric faces, and a rerun of most of its cases was still worse than predicting none. The calculated gaps of ZnO and β-Ga₂O₃ are only 2.50 and 4.19 eV, against a measured 3.35 (as quoted in Allen's thesis, University of Canterbury, 2008) and 4.88 (as quoted by Mock et al., Physical Review B 96, 245205, 2017), so hole barriers are probably too low. So these values are this method's, and aren't known to be a real contact's.", "properties": {}}, "notes": ["every interface is clean and at 0 K; the search lets the outer 3 to 4 Å of each crystal mix, which for a reactive metal can take up most or all of the contact, as that may be only 11 Å thick", "the search is short and can miss the lowest arrangement, and the barriers have no image lowering or band bending", "the k-mesh is shifted to leave out the zone's centre, so states at a band's very edge aren't sampled; a negative barrier means that the Fermi level lies in the band, and its size is rough", "VASP supplied the band edges' small steps from the k-mesh to the true extrema, and the spin–orbit shift", "in choosing the cells, any more or less O than a stoichiometric face has was priced at whichever end of the semiconductor's range of chemical potentials favours it least"], "caution": "Some of these results are doubtful; see the notes after them.", "electron_barrier_eV": -0.04, "hole_barrier_eV": 4.67, "hse06_band_gap_eV": 4.62, "interface_energy_J_per_m2": -0.89, "interface_energy_with_no_reservoir_J_per_m2": 0.18, "values_are": "means over the cells", "cells_without_a_result": 0, "barrier_standard_error_eV": 0.27, "barrier_standard_error_is": "from the 0.27 eV by which such a contact's cells usually scatter", "chemical_potentials_against_the_elements_eV": {"Ga": -2.59, "O": -1.72, "Sc": -1.14, "Ir": -1.14}, "cells": [{"contact_face": "(111)", "contact_strains_percent": [-5.0, -5.0], "area_angstrom2": 64.5, "formula": "Ga66Ir24O100Sc30", "electron_barrier_eV": -0.04, "hole_barrier_eV": 4.67, "interface_energy_J_per_m2": -0.89, "rough_electron_barriers_at_the_semiconductors_upper_and_lower_faces_from_the_field_in_its_middle_eV": [-0.19, 0.1], "k_mesh": [4, 4, 1], "largest_force_eV_per_angstrom": 0.07, "relaxation_settled": true, "thickest_mixed_layer_angstrom": 3.7, "contact_atoms": 54, "contact_atoms_over_3.6_angstrom_from_the_semiconductors": 24, "structure_from_the_learned_potential": {"lattice_angstrom": [[0.0, 8.633, 0.0], [-7.476, -4.317, 0.0], [1.506, 1.793, 39.77]], "species": ["Ir", "Ir", "Ir", "Ir", "Sc", "Sc", "Sc", "Sc", "Ir", "Ir", "Ir", "Ir", "Ga", "O", "Sc", "Ga", "Sc", "Sc", "Sc", "Ga", "Sc", "O", "O", "O", "O", "O", "O", "O", "O", "O", "Ga", "Ga", "Ga", "Ga", "Ga", "Ga", "O", "O", "O", "O", "O", "O", "O", "O", "O", "Ga", "Ga", "Ga", "Ga", "Ga", "Ga", "O", "O", "O", "O", "O", "O", "O", "O", "O", "Ga", "Ga", "Ga", "Ga", "Ga", "Ga", "O", "O", "O", "O", "O", "O", "O", "O", "O", "Ga", "Ga", "Ga", "Ga", "Ga", "Ga", "O", "O", "O", "O", "O", "O", "O", "O", "O", "Ga", "Ga", "Ga", "Ga", "Ga", "Ga", "O", "O", "O", "O", "O", "O", "O", "O", "O", "Ga", "Ga", "Ga", "Ga", "Ga", "Ga", "O", "O", "O", "O", "O", "O", "O", "O", "O", "Ga", "Ga", "Ga", "Ga", "Ga", "Ga", "O", "O", "O", "O", "O", "O", "O", "O", "O", "Ga", "Ga", "Ga", "Ga", "Ga", "Ga", "O", "O", "O", "O", "O", "O", "O", "O", "O", "Ga", "Ga", "Ga", "Ga", "Ga", "Ga", "O", "O", "O", "O", "O", "O", "O", "O", "O", "Ga", "Ga", "Ga", "Ga", "Ga", "Ga", "Sc", "O", "O", "O", "O", "O", "O", "O", "O", "O", "Ga", "Sc", "Sc", "Sc", "Sc", "Ga", "Ga", "Ir", "Ir", "Ir", "Ir", "Sc", "Sc", "Sc", "Sc", "Ir", "Ir", "Ir", "Ir", "Sc", "Sc", "Sc", "Sc", "Ir", "Ir", "Ir", "Ir", "Sc", "Sc", "Sc", "Sc", "Ir", "Ir", "Ir", "Ir", "Sc", "Sc", "Sc", "Sc"], "cartesian_positions_angstrom": [[-3.41, 2.659, -17.071], [-7.245, 0.496, -17.062], [-3.447, -1.618, -17.135], [-7.147, -3.783, -17.116], [-5.907, -1.676, -15.999], [-6.14, 2.514, -15.934], [-2.048, 0.461, -15.925], [-2.247, 5.422, -15.433], [-4.799, 4.592, -15.41], [-0.945, 3.016, -15.15], [-4.641, 0.517, -15.016], [-7.265, 4.367, -14.372], [-3.294, 2.667, -14.563], [-2.878, 6.142, -13.593], [-5.068, -2.8, -13.086], [-6.77, 0.062, -13.865], [-3.289, -0.521, -12.926], [-0.761, 1.798, -12.704], [-5.24, 2.721, -12.643], [-0.536, 7.651, -12.354], [-2.163, 4.679, -12.257], [-4.333, -1.455, -11.586], [-1.914, 0.353, -11.674], [-6.698, -2.511, -11.377], [-7.449, 0.459, -12.081], [-4.331, 4.486, -11.736], [-1.678, 2.948, -11.212], [-1.659, 6.424, -11.19], [-6.609, 2.932, -11.106], [-4.316, 1.758, -11.194], [-5.039, -2.778, -10.375], [-2.661, 1.527, -10.356], [-7.461, 1.39, -10.379], [-0.1, 2.779, -9.905], [-5.07, 2.841, -9.738], [-2.437, 7.18, -9.637], [-5.817, -1.539, -9.05], [-1.038, 1.383, -9.044], [-3.475, 5.728, -9.099], [-3.298, 0.09, -9.096], [-0.776, 4.411, -9.142], [-5.736, 4.481, -9.048], [-6.008, 1.374, -9.008], [-3.317, 2.772, -8.946], [-0.728, 7.08, -8.886], [-5.018, -0.039, -8.15], [-0.002, 0.032, -8.125], [-2.484, 4.307, -8.146], [-4.998, 5.738, -7.539], [-2.497, 1.449, -7.518], [-7.46, 1.472, -7.503], [-4.208, -1.324, -6.819], [-6.737, -2.995, -6.779], [-6.517, -0.009, -6.767], [-1.535, 0.0, -6.758], [-1.747, 5.622, -6.792], [-4.003, 4.32, -6.764], [-1.715, 3.018, -6.784], [-4.242, 1.29, -6.781], [-6.678, 3.03, -6.75], [-0.002, 2.881, -5.889], [-2.499, -1.438, -5.891], [-4.967, 2.874, -5.886], [-4.992, 0.006, -5.298], [-7.472, -4.321, -5.285], [-2.49, 4.32, -5.295], [-3.252, -0.124, -4.524], [-0.762, 1.568, -4.52], [-3.46, 2.869, -4.527], [-5.729, 4.197, -4.516], [-3.257, 5.888, -4.527], [-5.955, -1.449, -4.528], [-0.755, 4.196, -4.518], [-5.748, 1.572, -4.516], [-0.976, 7.182, -4.527], [-2.492, 1.439, -3.657], [-4.984, -2.878, -3.657], [0.0, 5.755, -3.657], [0.0, 2.878, -3.064], [-2.492, -1.439, -3.064], [-4.984, 2.878, -3.064], [-6.72, 0.128, -2.24], [-1.736, 2.75, -2.24], [-6.498, -2.878, -2.24], [-1.736, 0.128, -2.24], [-4.228, -1.567, -2.24], [-1.513, 5.755, -2.24], [-4.228, 4.445, -2.24], [-6.72, 2.75, -2.24], [-4.005, 1.439, -2.24], [-4.984, 0.0, -1.417], [-7.476, -4.316, -1.417], [-2.492, 4.316, -1.417], [-2.492, 1.439, -0.823], [-4.984, 5.755, -0.823], [-7.476, 1.439, -0.823], [-0.757, 1.311, 0.0], [-5.741, -1.311, 0.0], [-0.979, 4.316, 0.0], [-3.249, 5.627, 0.0], [-0.757, 7.322, 0.0], [-3.471, 0.0, 0.0], [-5.741, 1.311, 0.0], [-3.249, 3.006, 0.0], [-5.963, 4.316, 0.0], [0.0, 2.878, 0.823], [-2.492, -1.439, 0.823], [-4.984, 2.878, 0.823], [-4.984, 0.0, 1.417], [-7.476, -4.316, 1.417], [-2.492, 4.316, 1.417], [-4.228, 1.567, 2.24], [-6.72, -0.128, 2.24], [-4.005, -1.439, 2.24], [-6.72, -2.75, 2.24], [-1.736, -0.128, 2.24], [-6.498, 2.878, 2.24], [-1.736, 5.884, 2.24], [-4.228, 4.188, 2.24], [-1.513, 2.878, 2.24], [-2.492, 1.439, 3.064], [-4.984, -2.878, 3.064], [0.0, 5.755, 3.064], [0.0, 2.878, 3.657], [-2.492, -1.439, 3.657], [-4.984, 2.878, 3.657], [-5.745, -1.571, 4.528], [-3.24, 0.12, 4.524], [-5.962, 1.45, 4.528], [-0.764, 7.053, 4.523], [-5.731, 4.446, 4.523], [-0.978, 1.452, 4.522], [-3.256, 2.75, 4.539], [-0.759, 4.434, 4.545], [-3.459, 5.764, 4.546], [-4.983, 0.002, 5.297], [-7.477, -4.319, 5.215], [-2.497, 4.312, 5.313], [-2.481, 1.432, 5.891], [-4.975, -2.866, 5.9], [-0.011, 5.75, 5.896], [-6.719, -2.972, 6.774], [-4.194, 1.27, 6.778], [-1.528, -0.025, 6.746], [-6.482, 0.027, 6.769], [-6.693, 3.01, 6.758], [-4.027, 4.323, 6.796], [-4.236, -1.32, 6.809], [-1.741, 2.977, 6.81], [-1.714, 5.64, 6.848], [-4.956, 2.823, 7.507], [-7.455, -1.393, 7.556], [-2.512, -1.424, 7.616], [0.004, 8.641, 7.973], [-2.511, 4.315, 8.166], [-4.971, -0.019, 8.171], [-5.766, 1.553, 8.985], [-3.529, 2.895, 8.997], [-0.752, 4.101, 9.007], [-5.997, -1.415, 9.055], [-3.254, -0.159, 9.111], [-3.281, 5.862, 9.054], [-0.76, 1.345, 9.163], [-5.864, 4.249, 9.191], [-0.914, 7.282, 9.109], [-2.579, 1.48, 9.849], [-7.51, 1.394, 9.752], [-5.009, -2.806, 9.879], [-5.023, 2.838, 10.371], [-7.464, -1.349, 10.522], [-2.547, 7.024, 10.528], [-0.131, 0.045, 10.779], [-1.646, 2.501, 11.221], [-4.025, 1.45, 11.255], [-6.681, 2.666, 11.279], [-1.477, 5.606, 11.1], [-6.594, 0.025, 11.441], [-4.264, 4.185, 11.523], [-6.46, -2.802, 11.397], [-4.209, -1.676, 11.38], [-1.798, -0.316, 11.75], [-4.83, -0.001, 12.28], [-3.074, 2.853, 12.573], [-0.185, 5.686, 12.558], [-4.938, -3.054, 12.829], [-1.892, -0.022, 13.811], [-5.676, 2.424, 14.383], [-1.95, 4.553, 14.452], [-4.406, 0.182, 14.676], [-0.894, 2.274, 14.966], [-4.371, 4.408, 15.095], [-0.641, 6.596, 15.108], [-6.851, 0.032, 15.751], [-6.902, -4.074, 15.792], [-3.211, 2.246, 15.903], [-3.26, -1.974, 15.842], [-1.935, 0.113, 16.879], [-5.675, -2.023, 16.942], [-5.707, 2.297, 16.979], [-1.926, 4.492, 16.992], [-0.702, 2.296, 17.834], [-4.437, 0.134, 17.863], [-0.693, 6.626, 17.892], [-4.434, 4.46, 17.906], [-6.933, 0.141, 18.822], [-3.189, 2.305, 18.849], [-6.926, -4.17, 18.85], [-3.182, -2.016, 18.844], [-1.947, 0.161, 19.808], [-5.688, -2.003, 19.806], [-1.927, 4.444, 19.843], [-5.676, 2.288, 19.851], [-0.686, 2.309, 20.797], [-4.436, 0.134, 20.757], [-0.693, 6.632, 20.772], [-4.437, 4.461, 20.794], [-3.139, -2.032, 21.722], [-6.938, -4.18, 21.772], [-3.196, 2.312, 21.826], [-6.936, 0.18, 21.793]]}, "structure_relaxed_in_r2scan": {"lattice_angstrom": [[0.0, 8.633, 0.0], [-7.476, -4.317, 0.0], [1.542, 1.859, 39.636]], "species": ["Ir", "Ir", "Ir", "Ir", "Sc", "Sc", "Sc", "Sc", "Ir", "Ir", "Ir", "Ir", "Ga", "O", "Sc", "Ga", "Sc", "Sc", "Sc", "Ga", "Sc", "O", "O", "O", "O", "O", "O", "O", "O", "O", "Ga", "Ga", "Ga", "Ga", "Ga", "Ga", "O", "O", "O", "O", "O", "O", "O", "O", "O", "Ga", "Ga", "Ga", "Ga", "Ga", "Ga", "O", "O", "O", "O", "O", "O", "O", "O", "O", "Ga", "Ga", "Ga", "Ga", "Ga", "Ga", "O", "O", "O", "O", "O", "O", "O", "O", "O", "Ga", "Ga", "Ga", "Ga", "Ga", "Ga", "O", "O", "O", "O", "O", "O", "O", "O", "O", "Ga", "Ga", "Ga", "Ga", "Ga", "Ga", "O", "O", "O", "O", "O", "O", "O", "O", "O", "Ga", "Ga", "Ga", "Ga", "Ga", "Ga", "O", "O", "O", "O", "O", "O", "O", "O", "O", "Ga", "Ga", "Ga", "Ga", "Ga", "Ga", "O", "O", "O", "O", "O", "O", "O", "O", "O", "Ga", "Ga", "Ga", "Ga", "Ga", "Ga", "O", "O", "O", "O", "O", "O", "O", "O", "O", "Ga", "Ga", "Ga", "Ga", "Ga", "Ga", "O", "O", "O", "O", "O", "O", "O", "O", "O", "Ga", "Ga", "Ga", "Ga", "Ga", "Ga", "Sc", "O", "O", "O", "O", "O", "O", "O", "O", "O", "Ga", "Sc", "Sc", "Sc", "Sc", "Ga", "Ga", "Ir", "Ir", "Ir", "Ir", "Sc", "Sc", "Sc", "Sc", "Ir", "Ir", "Ir", "Ir", "Sc", "Sc", "Sc", "Sc", "Ir", "Ir", "Ir", "Ir", "Sc", "Sc", "Sc", "Sc", "Ir", "Ir", "Ir", "Ir", "Sc", "Sc", "Sc", "Sc"], "cartesian_positions_angstrom": [[-3.38, 2.633, -17.018], [-7.215, 0.469, -17.01], [-3.441, -1.632, -17.055], [-7.126, -3.842, -17.059], [-5.934, -1.72, -15.906], [-6.131, 2.469, -15.835], [-2.027, 0.455, -15.87], [-2.248, 5.45, -15.358], [-4.775, 4.542, -15.337], [-0.938, 3.15, -15.01], [-4.591, 0.478, -14.918], [-7.24, 4.348, -14.301], [-3.258, 2.658, -14.52], [-2.886, 6.137, -13.489], [-4.975, -2.839, -13.072], [-6.694, 0.067, -13.729], [-3.219, -0.522, -12.884], [-0.693, 1.763, -12.704], [-5.181, 2.712, -12.652], [-0.485, 7.636, -12.313], [-2.082, 4.612, -12.275], [-4.064, -1.419, -11.258], [-1.852, 0.306, -11.54], [-6.595, -2.469, -11.342], [-7.325, 0.318, -11.896], [-4.274, 4.482, -11.629], [-1.622, 2.915, -11.15], [-1.563, 6.336, -11.214], [-6.553, 2.924, -11.064], [-4.271, 1.763, -11.144], [-5.005, -2.804, -10.335], [-2.627, 1.541, -10.316], [-7.437, 1.401, -10.336], [-0.058, 2.818, -9.927], [-5.046, 2.859, -9.759], [-2.566, 7.215, -9.86], [-5.798, -1.544, -8.974], [-0.999, 1.438, -8.979], [-3.468, 5.748, -9.006], [-3.259, 0.136, -8.992], [-0.746, 4.426, -9.052], [-5.732, 4.471, -8.994], [-5.991, 1.407, -8.946], [-3.309, 2.794, -8.898], [-0.812, 7.09, -8.893], [-4.999, -0.023, -8.15], [-0.026, 0.012, -8.165], [-2.476, 4.336, -8.15], [-4.998, 5.747, -7.537], [-2.494, 1.447, -7.526], [-7.482, 1.47, -7.535], [-4.232, -1.315, -6.745], [-6.731, -3.006, -6.732], [-6.512, 0.012, -6.718], [-1.526, 0.016, -6.702], [-1.741, 5.62, -6.733], [-4.01, 4.332, -6.712], [-1.731, 3.018, -6.732], [-4.235, 1.305, -6.725], [-6.707, 3.022, -6.723], [-0.0, 2.883, -5.904], [-2.498, -1.434, -5.903], [-4.98, 2.883, -5.897], [-4.991, 0.007, -5.308], [-7.477, -4.313, -5.31], [-2.493, 4.32, -5.306], [-3.256, -0.128, -4.482], [-0.756, 1.572, -4.48], [-3.469, 2.878, -4.485], [-5.743, 4.192, -4.478], [-3.249, 5.889, -4.485], [-5.961, -1.438, -4.487], [-0.76, 4.191, -4.479], [-5.741, 1.572, -4.478], [-0.979, 7.192, -4.488], [-2.492, 1.439, -3.657], [-4.984, -2.878, -3.657], [0.0, 5.755, -3.657], [0.0, 2.878, -3.064], [-2.492, -1.439, -3.064], [-4.984, 2.878, -3.064], [-6.72, 0.128, -2.24], [-1.736, 2.75, -2.24], [-6.498, -2.878, -2.24], [-1.736, 0.128, -2.24], [-4.228, -1.567, -2.24], [-1.513, 5.755, -2.24], [-4.228, 4.445, -2.24], [-6.72, 2.75, -2.24], [-4.005, 1.439, -2.24], [-4.984, 0.0, -1.417], [-7.476, -4.316, -1.417], [-2.492, 4.316, -1.417], [-2.492, 1.439, -0.823], [-4.984, 5.755, -0.823], [-7.476, 1.439, -0.823], [-0.757, 1.311, 0.0], [-5.741, -1.311, 0.0], [-0.979, 4.316, 0.0], [-3.249, 5.627, 0.0], [-0.757, 7.322, 0.0], [-3.471, 0.0, 0.0], [-5.741, 1.311, 0.0], [-3.249, 3.006, 0.0], [-5.963, 4.316, 0.0], [0.0, 2.878, 0.823], [-2.492, -1.439, 0.823], [-4.984, 2.878, 0.823], [-4.984, 0.0, 1.417], [-7.476, -4.316, 1.417], [-2.492, 4.316, 1.417], [-4.228, 1.567, 2.24], [-6.72, -0.128, 2.24], [-4.005, -1.439, 2.24], [-6.72, -2.75, 2.24], [-1.736, -0.128, 2.24], [-6.498, 2.878, 2.24], [-1.736, 5.884, 2.24], [-4.228, 4.188, 2.24], [-1.513, 2.878, 2.24], [-2.492, 1.439, 3.064], [-4.984, -2.878, 3.064], [0.0, 5.755, 3.064], [0.0, 2.878, 3.657], [-2.492, -1.439, 3.657], [-4.984, 2.878, 3.657], [-5.739, -1.57, 4.492], [-3.248, 0.122, 4.478], [-5.968, 1.436, 4.485], [-0.76, 7.049, 4.48], [-5.738, 4.448, 4.476], [-0.982, 1.433, 4.473], [-3.251, 2.75, 4.495], [-0.768, 4.439, 4.502], [-3.468, 5.754, 4.503], [-4.982, -0.001, 5.325], [-7.476, -4.327, 5.231], [-2.501, 4.31, 5.342], [-2.478, 1.422, 5.901], [-4.983, -2.865, 5.916], [-0.024, 5.73, 5.91], [-6.749, -2.993, 6.708], [-4.21, 1.259, 6.702], [-1.53, -0.046, 6.712], [-6.5, -0.009, 6.729], [-6.695, 3.0, 6.692], [-4.037, 4.314, 6.746], [-4.235, -1.322, 6.774], [-1.733, 2.973, 6.757], [-1.746, 5.631, 6.789], [-4.958, 2.798, 7.472], [-7.467, -1.424, 7.586], [-2.518, -1.434, 7.671], [-0.003, 8.621, 7.967], [-2.536, 4.324, 8.205], [-5.001, -0.072, 8.212], [-5.793, 1.546, 8.902], [-3.538, 2.852, 8.888], [-0.771, 4.129, 8.956], [-6.013, -1.489, 9.017], [-3.276, -0.138, 9.06], [-3.292, 5.884, 9.033], [-0.788, 1.353, 9.116], [-5.921, 4.258, 9.117], [-0.924, 7.253, 9.045], [-2.59, 1.466, 9.886], [-7.519, 1.38, 9.802], [-5.002, -2.868, 10.082], [-5.062, 2.838, 10.259], [-7.5, -1.355, 10.498], [-2.606, 7.013, 10.591], [-0.1, 0.036, 10.751], [-1.723, 2.629, 11.139], [-4.048, 1.543, 11.208], [-6.697, 2.648, 11.219], [-1.504, 5.642, 11.139], [-6.606, 0.086, 11.258], [-4.321, 4.303, 11.187], [-6.548, -2.748, 11.42], [-4.282, -1.581, 11.361], [-1.853, -0.176, 11.594], [-4.779, 0.095, 12.218], [-3.186, 3.238, 12.398], [-0.149, 5.631, 12.59], [-5.628, -2.437, 13.414], [-1.83, 0.088, 13.718], [-5.629, 2.436, 14.314], [-1.882, 4.491, 14.419], [-4.399, 0.159, 14.622], [-0.643, 2.262, 14.842], [-4.365, 4.456, 14.951], [-0.618, 6.617, 15.016], [-6.829, 0.086, 15.695], [-6.871, -4.149, 15.805], [-3.123, 2.286, 15.751], [-3.178, -1.97, 15.714], [-1.907, 0.146, 16.783], [-5.623, -2.019, 16.778], [-5.626, 2.287, 16.889], [-1.889, 4.489, 16.912], [-0.641, 2.308, 17.75], [-4.381, 0.135, 17.756], [-0.65, 6.642, 17.814], [-4.385, 4.478, 17.799], [-6.874, 0.154, 18.74], [-3.135, 2.318, 18.752], [-6.878, -4.158, 18.784], [-3.138, -2.004, 18.75], [-1.903, 0.181, 19.74], [-5.637, -1.991, 19.722], [-1.877, 4.468, 19.758], [-5.62, 2.309, 19.761], [-0.634, 2.343, 20.723], [-4.384, 0.158, 20.673], [-0.634, 6.656, 20.695], [-4.383, 4.479, 20.703], [-3.089, -1.997, 21.654], [-6.888, -4.151, 21.717], [-3.146, 2.342, 21.75], [-6.865, 0.205, 21.717]]}}], "notes_on_the_results": {"notes": ["in cell 1 one or more of the contact's atoms have at least four O neighbours, as in their oxide, which the mixed layer's thickness can miss; the barrier is that of this reacted interface", "at electron barriers under 0.27 eV the Fermi level is inside r²SCAN's own conduction band, whose electrons may hold the barrier up", "in its cell the two crystals have mixed, so the interface isn't abrupt: the barrier there is that of the mixed layer found, and not of the contact's own crystal and face, and the interface energy includes the heat of that reaction, as far as this thin cell and short search let it go", "the search could add or remove atoms at the chemical potentials given, as if from a reservoir, and the interface energy includes what that gained; had the two crystals been their only source, with pure elements left over, the same cells would give 0.18 J/m², or less if those elements reacted in turn"]}, "run_times": ["structure search with the learned potential PET-MAD (220 atoms): 936 s on 16 vCPUs (AMD EPYC).", "r²SCAN relaxation in our DFT code (220 atoms): 612 s on 16 vCPUs (Intel Xeon).", "r²SCAN single point in our DFT code (220 atoms): 619 s on 60 vCPUs (AMD EPYC)."]}